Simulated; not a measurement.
{"formula": "In5IBr4", "space_group": "C2/m", "property": "orbital make-up of the electronic states", "method": {"name": "r²SCAN+rVV10, with Löwdin's projections of the states", "program": "our DFT code", "known_error": "In our tests on 61 crystals, our DFT code and VASP agreed within 0.05 eV on a centre and 1 point on a share nine times in ten, but another choice of orbitals often changes a share by 10 to 60% of itself, and typically moves a centre by 0.1 eV, or by 0.3 for an early metal's d and 0.7 for a metal's p."}, "notes": ["Our DFT code projects the states on free atoms' orbitals, made orthogonal by Löwdin's method, and our own script averages over energy, so counts and shares are approximate.", "A shell's centre is the mean energy of the middle 80% of its filled states, over all its element's atoms, and its marks are the means around their 10% and 90% points. Its count includes its share of the bonds, so a formally empty shell has one too.", "Energies are from the valence-band top, and states are counted down to −17 eV. A shell may have gaps between its marks, so its centre is a mean and needn't be a level. Weight in a distant band can pull a mark far out, and the centre too.", "The shares of the highest filled and the lowest empty state are means over any states that are degenerate with them. Those within 0.3 eV can differ, since a flatter band nearby can outweigh that state.", "The rest of the states lies in shells that aren't named, such as most elements' outer s, or in no orbital, as between the atoms.", "These states are calculated without spin–orbit coupling, which would split Br 4p, I 5p and In 5p."], "caution": "The crystal's structure or ground state is in some doubt; see the notes after the results.", "structure": {"cell": {"a": 14.359, "b": 4.424, "c": 11.64, "beta": 115.21}, "sites": [["In", "2a", 0, 0, 0], ["In", "4i", 0.2097, 0, 0.8725], ["In", "4i", 0.3569, 0, 0.5655], ["I", "2c", 0, 0, 0.5], ["Br", "4i", 0.2203, 0, 0.2512], ["Br", "4i", 0.4651, 0, 0.1795]], "relaxed_in": "r²SCAN+rVV10", "starting_structure": "a calculated one from the Alexandria database"}, "values": {"filled_shells": {"In 5s": {"electrons_per_atom": 1.8, "centre_eV": -3.47, "lower_mark_eV": -6.0, "upper_mark_eV": -0.9}, "In 5p": {"electrons_per_atom": 1.0, "centre_eV": null, "lower_mark_eV": null, "upper_mark_eV": -1.6}, "I 5p": {"electrons_per_atom": 5.2, "centre_eV": -2.65, "lower_mark_eV": -4.7, "upper_mark_eV": -1.5}, "Br 4p": {"electrons_per_atom": 5.3, "centre_eV": -3.32, "lower_mark_eV": -5.2, "upper_mark_eV": -1.5}}, "shares_within_0.3_eV_of_the_valence_band_top_percent": {"In 5s": 54, "I 5p": 21, "Br 4p": 17, "In 5p": 7, "the rest": 2}, "shares_within_0.3_eV_of_the_conduction_band_bottom_percent": {"In 5p": 76, "In 5s": 7, "Br 4p": 5, "I 5p": 1, "the rest": 10}, "shares_of_the_highest_filled_state_percent": {"In 5s": 55, "I 5p": 24, "Br 4p": 15, "In 5p": 5, "the rest": 1}, "shares_of_the_lowest_empty_state_percent": {"In 5p": 80, "In 5s": 7, "Br 4p": 3, "the rest": 9}}, "ground_state": {"method": "r²SCAN+rVV10", "program": "our DFT code", "energy_above_hull_meV_per_atom": 63, "magnetic_order": "none"}, "notes_on_the_results": {"notes": ["Part of In 5p lies far down, among the s bands, which pull its lower mark down to −14.5 eV, and can pull its centre too, which comes out at −4.69 eV, so neither is given as a value.", "The remaining notes are on the crystal's structure and ground state.", "The crystal's relaxation moved far from the starting structure.", "At its size, the gap in r²SCAN+rVV10 is typically 20 to 40% too narrow, by our tests, and can be under half the real one."]}, "run_times": {"this_property": ["Our DFT code, r²SCAN+rVV10 single point with density of states (10 atoms, 6×6×6 k-mesh, 14×14×14 k-mesh for the density of states): 94 s on 16 vCPUs (Intel Xeon)."]}}